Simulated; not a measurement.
{"material": "amorphous Ta₉₂Nb₈ oxide", "nominal_atomic_percent": {"Nb": 2.29, "O": 71.43, "Ta": 26.29}, "how_its_cells_were_made": "The learned potential PET-MAD-S 1.6 cooled 6 melts of about 98 atoms (starting temperature 4200 to 4500 K) at 93 to 98 K/ps, with its pressure corrected to DFT's, to 45% of their starting temperature, and then to 300 K in a few ps. VASP, in r²SCAN+rVV10 without spin, then relaxed each glass's atoms and volume at 0 K. Springs kept the hot anions from pairing. So fast a quench leaves more disorder than a real glass has, and the composition may really crystallise or unmix.", "cell": "Number 3 of 6. One cell's values scatter about the glass's.", "atoms_in_the_cell": {"Nb": 3, "O": 70, "Ta": 25}, "structure": {"method": "A learned potential's quench, last relaxed in r²SCAN+rVV10 by our DFT code.", "cubic_cell_side_angstrom": 11.241, "positions_angstrom": {"Nb": [[6.89, 4.77, 1.01], [0.06, 10.49, 8.02], [10.68, 7.66, 5.42]], "O": [[8.81, 7.66, 8.45], [10.71, 9.29, 6.9], [9.86, 6.53, 6.58], [6.86, 10.68, 8.15], [6.21, 4.02, 5.77], [7.4, 5.44, 7.95], [1.13, 7.77, 10.52], [8.68, 10.42, 2.89], [5.25, 3.82, 1.23], [1.32, 7.69, 5.7], [10.78, 9.36, 4.2], [1.94, 3.45, 6.34], [5.4, 2.47, 3.73], [6.47, 9.81, 1.41], [1.32, 10.44, 2.46], [3.96, 7.59, 10.8], [9.72, 2.46, 10.23], [3.4, 9.34, 4.53], [2.56, 5.79, 9.17], [7.39, 8.13, 3.47], [10.8, 5.26, 10.59], [3.95, 9.33, 1.56], [2.3, 10.3, 10.97], [7.74, 1.61, 2.99], [3.1, 1.4, 0.73], [3.6, 3.55, 10.47], [7.77, 3.2, 0.77], [3.99, 8.27, 6.9], [0.94, 0.71, 7.15], [6.71, 8.22, 10.63], [4.38, 9.54, 9.24], [6.64, 8.77, 6.07], [7.74, 1.97, 5.78], [10.25, 6.59, 3.91], [3.12, 5.79, 6.31], [1.69, 9.48, 8.39], [7.02, 2.4, 8.19], [8.26, 0.37, 0.02], [3.78, 0.53, 2.96], [6.76, 4.74, 3.07], [10.64, 8.52, 1.46], [0.65, 4.42, 3.67], [8.85, 5.44, 1.63], [4.84, 10.75, 6.52], [10.54, 0.31, 1.26], [9.57, 0.6, 8.27], [8.85, 8.43, 5.52], [3.18, 0.96, 8.75], [8.37, 10.91, 5.89], [2.63, 6.56, 3.61], [5.82, 5.7, 10.76], [5.89, 6.84, 1.82], [3.12, 1.06, 5.39], [6.12, 10.69, 4.1], [2.9, 5.56, 0.86], [10.51, 3.51, 1.59], [10.66, 10.25, 9.86], [9.19, 7.39, 10.85], [2.97, 3.55, 2.65], [1.82, 3.17, 8.71], [4.21, 3.02, 7.37], [4.78, 5.05, 8.5], [5.72, 1.18, 1.23], [8.99, 3.87, 4.12], [7.53, 6.11, 5.31], [0.75, 1.31, 10.41], [8.1, 5.11, 10.5], [4.92, 6.92, 4.6], [0.38, 6.02, 1.72], [6.38, 7.64, 8.19]], "Ta": [[6.17, 3.97, 7.58], [5.47, 8.32, 0.77], [7.28, 2.94, 4.29], [4.4, 2.41, 2.17], [10.15, 4.87, 3.05], [5.45, 9.31, 7.69], [3.18, 7.48, 5.39], [7.68, 6.85, 9.7], [2.98, 4.57, 7.7], [7.74, 9.75, 4.54], [2.0, 5.22, 2.57], [6.5, 6.54, 3.81], [2.65, 8.88, 9.87], [10.93, 7.0, 0.17], [4.29, 10.91, 4.74], [2.51, 1.81, 6.98], [9.57, 3.97, 0.04], [2.85, 10.83, 1.55], [7.88, 7.27, 6.79], [10.63, 9.99, 2.5], [7.29, 0.3, 1.61], [2.47, 2.0, 10.09], [10.16, 0.62, 10.71], [3.89, 5.44, 10.52], [7.93, 0.78, 7.41]]}}, "density": {"method": "The volume that VASP's r²SCAN+rVV10 gave after the learned potential's quench.", "known_error": "It was 4% from the measured density (root mean square) in 45 oxide glasses and dense films.", "g_per_cm3": 6.92}, "thermal_conductivity": {"method": "Calculated by the harmonic theory of Allen and Feldman, in r²SCAN+rVV10 without spin, by our plane-wave PAW DFT code. That relaxed the cell's atoms again at its volume, to 0.003 eV/Å, and found its force constants by perturbation theory, at 500 eV and Γ. They were interpolated to 4×4×4 wavevectors, with the long-ranged forces of the Born charges. A mode's diffusivity sums its couplings to the others by the heat flux, and we gave that sum's delta function a Gaussian's standard deviation of 1.1 meV, which is four spacings of the lower half of the modes. The modes have Bose–Einstein statistics, and the structure is frozen at every temperature. Anharmonicity, the long free paths of sound waves, any electrons' heat and a film's interfaces are left out.", "known_error": "It usually reads low, and it failed its check on films. For about 55 bulk oxide glasses at room temperature, it gave a median 0.8 of the measured value, and 0.65 to 1.1 for eight in ten. About a quarter of those were measured as diffusivities, which we multiplied by our own heat capacities. For 19 oxide and nitride films the median was 0.8 too, but that range was 0.5 to 1.6, and it predicted the changes between one laboratory's films no better than assuming none. In–Zn and In–Ga–Zn oxides read 0.45 to 0.75, and no oxide of Hf or Zr could be checked. Other temperatures are nearly unchecked, and the cold values can be much lower still, as Si₃N₄'s was at 100 K.", "at_300_k_w_per_m_k": 0.661, "along_x_y_and_z_at_300_k_w_per_m_k": [0.718, 0.655, 0.61], "by_temperature_w_per_m_k": {"100 K": 0.353, "150 K": 0.472, "200 K": 0.555, "250 K": 0.616, "300 K": 0.661, "400 K": 0.721, "500 K": 0.756, "600 K": 0.778}}, "dielectric_response": {"method": "Perturbation theory in r²SCAN+rVV10 by our DFT code, on a shifted 2×2×2 mesh, with the ions' part from the harmonic modes at Γ. One soft mode can dominate that part in a cell.", "known_error": "These weren't themselves checked against measurements. In 356 oxide cells both constants were a median 2% above those of a method in VASP, whose static constant erred by about 25% against measured oxides. That one was 1.6 to 1.8 times too high for five of nine films with much La or Zr, and only 0.4 to 0.6 of the four highest measured constants, those of Nb₂O₅, SrTa₂O₆, LaLuO₃ and a bismuth borate.", "electronic_dielectric_constant": 4.19, "static_dielectric_constant": 19.1, "mean_born_charges_e": {"Nb": 6.13, "O": -2.48, "Ta": 6.21}}, "run_times": ["r²SCAN+rVV10 relaxation, perturbation theory with a field and Allen–Feldman sums in our DFT code (98 atoms): 643 s on 16 vCPUs (AMD EPYC)."]}